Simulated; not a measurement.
{"formula": "AgRuO3", "space_group": "R-3", "property": "refractive index and optical absorption", "method": {"name": "r²SCAN by independent particles, moved to HSE06's gap, without excitons, local fields, phonons or spin–orbit coupling", "program": "dft", "known_error": "We have no test on magnets, and in our tests on 54 other crystals with direct gaps over 1.2 eV, it missed the refractive index measured below the gap by 3% on average."}, "notes": ["The onsets share the error of HSE06's gap. In our one test on a magnet of a 4d or 5d metal HSE06's gap was about 2 eV wider than the measured one, and in 44 magnetic insulators of 3d metals it missed by 0.7 eV on average.", "Coordinates of k are in the reciprocal axes of the conventional cell.", "The remaining notes are on the crystal's structure and ground state.", "r²SCAN can choose the wrong magnetic order, or give one to a crystal that really has none."], "caution": "Some of these results are doubtful; see the notes after them.", "structure": {"cell": {"a": 5.244, "c": 15.988}, "sites": [["Ag", "6c", 0, 0, 0.1382], ["Ru", "6c", 0, 0, 0.3377], ["O", "18f", 0.0065, 0.3843, 0.9334]], "relaxed_in": "r²SCAN", "starting_structure": "a calculated one from the Open Quantum Materials Database"}, "values": {"refractive_index_at_long_wavelengths": 3.24, "electronic_permittivity": 10.5, "refractive_index_at_589_nm": 3.94, "refractive_index_at_589_nm_by_polarisation": {"across c": 4.17, "along c": 3.44}, "birefringence_at_long_wavelengths": 0.392, "birefringence_at_589_nm": 0.729, "abbe_number": null, "onset_of_direct_absorption_at_1_per_μm_eV": 1.62, "onset_above_band_gap_eV": 0.01, "onset_of_direct_absorption_at_10_per_μm_eV": 1.64, "direct_absorption_at_589_nm_per_μm": 17, "efficiency_of_an_ideal_solar_cell_0.5_μm_thick_by_direct_absorption_percent": 30.0}, "ground_state": {"method": "r²SCAN", "program": "dft", "energy_above_hull_meV_per_atom": 0, "magnetic_order": "antiferromagnetic"}, "notes_on_the_results": {"notes": ["Every transition is moved up by 1.02 eV, which makes the least direct gap 1.62 eV, as in HSE06. That is also its band gap, to within 0.02 eV.", "The transition across r²SCAN's least direct gap, at a point near k = (0.3, 0.34, 0.05), is weak: its Kane energy 2|p|²/m is 0.19 eV, as a mean over polarisations (0.28 across c and 0.01 along c). No transition at that point up to 3.0 eV higher has a mean Kane energy of 1 eV. But absorption is strong just above that gap, so the transition across the least direct gap doesn't describe the edge.", "The polarisations' onsets lie close together: their spread, from where one reaches 1 per μm to where all do, is 0.01 eV.", "Up to 9 eV, the mean ε₂, smoothed, has peaks of 18 at 2.3 eV, 6.9 at 5.5 eV and 5.1 at 8.7 eV.", "Light of 589 nm lies above the direct gap, so the index there is the real part of a complex one, which we haven't tested and which can change fast with the wavelength. The mean index doesn't rise from 656 nm to 486, where it is 4.07 and 2.86, so it has no Abbe number.", "Sunlight (AM1.5G) offers 25.2 mA/cm² above the band gap of 1.61 eV, of which a film 500 nm thick on a mirror, with no reflection at its front, absorbs 24.9. With only the radiative loss of a perfect absorber with that gap, a film's efficiency would be 30.0%. That is as uncertain as the absorption near the edge.", "The shift exceeds the gap that it corrects, so the strength of the absorption near the edge is uncertain. Where that absorption is strong, the index is uncertain too, even at long wavelengths. In a magnet one shift for all transitions is crude, and those within an ion's own shell, which colour many such crystals, are missing.", "HSE06 can hold up moments and open a false gap in a compound of a 4d or 5d metal that is really a metal, as many ruthenates and molybdates are.", "The remaining notes are on the crystal's structure and ground state.", "Without a U, the gap in r²SCAN of a compound with moments on an open d shell can be several times too narrow.", "The ground state leaves out spin–orbit coupling, which is strong on Ru, and can change or remove the moments, and with them the order and any gap."]}, "run_times": {"this_property": ["HSE06 single point with band energies (10 atoms, 4×4×4 k-mesh, bands at 4 k-points, spin-polarised): 45 s on 16 vCPUs (AMD EPYC).", "r²SCAN single point with independent-particle optics, 2 runs (10 atoms, 320 k-points, spin-polarised): 49 s (1 k-point for the optics, 24 empty bands) and 9.9 min (39 empty bands) on 4 vCPUs (AMD EPYC).", "Together these used 55 vCPU-minutes."]}}